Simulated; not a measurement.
{"formula": "AuIn3O6", "space_group": "P-1", "property": "electric field gradients and quadrupole couplings", "method": {"name": "r²SCAN", "program": "dft", "known_error": "These runs use's own PAW data, which differ from the ground state's."}, "notes": ["The gradients are for atoms at rest. Vzz is the tensor's principal value of largest size. A coupling is the size of eQVzz/h, for the isotope's tabulated quadrupole moment Q (Stone, IAEA, INDC(NDS)-0833, 2021). A site's number counts its element's sites in the structure's order.", "Spin–orbit coupling is left out, which can move the gradients at and beside Au and In. In our tests it moved some heavy elements' by next to nothing, and Bi's in Bi₂Se₃ by over half.", "The remaining notes are on the crystal's structure and ground state.", "The gap of an oxide of Zn, Cd, In or tetravalent Sn in r²SCAN is often half the real one."], "values": {"sites": {"Au": {"Vzz_1e21_V_per_m2": 9.46, "asymmetry": 0.76, "Vzz_axis": "at 88° to its shortest bond (to O)", "isotope": "197Au", "quadrupole_coupling_size_MHz": 125, "highest_NQR_line_MHz": 68.3}, "In1": {"Vzz_1e21_V_per_m2": 10.8, "asymmetry": 0.21, "isotope": "115In", "quadrupole_coupling_size_MHz": 202, "highest_NQR_line_MHz": 33.5}, "In2": {"Vzz_1e21_V_per_m2": -5.32, "asymmetry": 0.16, "isotope": "115In", "quadrupole_coupling_size_MHz": 99.3, "highest_NQR_line_MHz": 16.5}, "O1": {"Vzz_1e21_V_per_m2": 10.3, "asymmetry": 0.17, "isotope": "17O", "quadrupole_coupling_size_MHz": 6.35, "highest_NQR_line_MHz": 1.89}, "O2": {"Vzz_1e21_V_per_m2": 11.9, "asymmetry": 0.33, "isotope": "17O", "quadrupole_coupling_size_MHz": 7.34, "highest_NQR_line_MHz": 2.16}, "O3": {"Vzz_1e21_V_per_m2": -2.3, "asymmetry": 0.68, "isotope": "17O", "quadrupole_coupling_size_MHz": 1.43, "highest_NQR_line_MHz": 0.398}}}, "structure": {"cell": {"a": 3.348, "b": 5.414, "c": 6.964, "alpha": 88.53, "beta": 78.33, "gamma": 89.06}, "sites": [["Au", "1a", 0, 0, 0], ["In", "1b", 0, 0, 0.5], ["In", "2i", 0.3833, 0.5277, 0.7626], ["O", "2i", 0.1162, 0.1949, 0.2223], ["O", "2i", 0.1775, 0.6717, 0.0938], ["O", "2i", 0.4715, 0.255, 0.5409]], "relaxed_in": "r²SCAN", "starting_structure": "a calculated one, made by putting other elements into a structure from the Materials Project or the Crystallography Open Database and relaxing it with the learned potential PET-OMat"}, "ground_state": {"method": "r²SCAN", "program": "dft", "energy_above_hull_meV_per_atom": 31, "magnetic_order": "none"}, "notes_on_the_results": {"notes": ["By Löwdin's projections in the DFT code, Au's d orbitals hold 9.02 electrons, and dxy + dx²−y² − (dxz + dyz)/2 − dz² is −0.70, with z along the axis of Vzz. These counts move charge from anions to cations, so they compare only between sites with like neighbours, and to about 0.03 electron. A positive imbalance makes Vzz more positive, but uneven p orbitals, which aren't counted, often outweigh it.", "The gradient at Au is less sure than the known error says. Those of linear gold(I) were 11 to 38% too small, and those of square-planar gold(III) up to 1.9 mm/s off, most of all where the measured one is near zero."]}, "run_times": {"this_property": ["r²SCAN single point with electric field gradients (10 atoms, 330 k-points): 25 s on 4 vCPUs (Intel Xeon).", "r²SCAN single point (10 atoms, 330 k-points): 9 s on 16 vCPUs (AMD EPYC).", "Together these used 4.1 vCPU-minutes."]}}